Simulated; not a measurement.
{"formula": "Ta2RhC", "space_group": "R-3m", "property": "orbital make-up of the electronic states", "method": {"name": "r²SCAN, with Löwdin's projections of the states", "program": "our DFT code", "known_error": "In our tests on 61 crystals, our DFT code and VASP agreed within 0.05 eV on a centre and 1 point on a share nine times in ten, but another choice of orbitals often changes a share by 10 to 60% of itself, and typically moves a centre by 0.1 eV, or by 0.3 for an early metal's d and 0.7 for a metal's p."}, "notes": ["Our DFT code projects the states on free atoms' orbitals, made orthogonal by Löwdin's method, and our own script averages over energy, so counts and shares are approximate.", "A shell's centre is the mean energy of the middle 80% of its filled states, over all its element's atoms, and its marks are the means around their 10% and 90% points. Its count includes its share of the bonds, so a formally empty shell has one too.", "Energies are from the Fermi level, and states are counted down to −12 eV, or −17 for Ta 5d and C 2p. A shell may have gaps between its marks, so its centre is a mean and needn't be a level. Weight in a distant band can pull a mark far out, and the centre too.", "Densities of states are of both spins, and are converged to about 5%, except beside narrow peaks and in dips. Those at the Fermi level are averaged over about 0.1 eV, so beside a steep edge they take in its tail.", "The rest of the states lies in shells that aren't named, such as most elements' outer s, or in no orbital, as between the atoms. Most metals' empty p shells aren't projected on, so their neighbours' counts and shares take in part of that weight.", "These states are calculated without spin–orbit coupling, which would split Ta 5d."], "values": {"filled_shells": {"Ta 5d": {"electrons_per_atom": 3.8, "centre_eV": -3.74, "lower_mark_eV": -8.4, "upper_mark_eV": -0.8}, "Rh 4d": {"electrons_per_atom": 8.3, "centre_eV": -2.86, "lower_mark_eV": -4.3, "upper_mark_eV": -0.9}, "C 2p": {"electrons_per_atom": 3.3, "centre_eV": -5.3, "lower_mark_eV": -7.2, "upper_mark_eV": -2.9}}, "states_at_the_fermi_level_per_eV_per_atom": 0.43, "mean_states_per_eV_per_atom_in_ranges_from_the_fermi_level": {"−1.5 to 0 eV": 0.54, "−0.3 to 0 eV": 0.51, "0 to 0.3 eV": 0.45, "0 to 1.5 eV": 0.52}, "shares_at_the_fermi_level_percent": {"Ta 5d": 52, "Rh 4d": 30, "C 2p": 3, "the rest": 14}, "states_at_the_fermi_level_per_eV_per_atom_of_its_element": {"Ta 5d": 0.45, "Rh 4d": 0.53, "C 2p": 0.057}}, "structure": {"cell": {"a": 3.067, "c": 20.349}, "sites": [["Ta", "6c", 0, 0, 0.2283], ["Rh", "3a", 0, 0, 0], ["C", "3b", 0, 0, 0.5]], "relaxed_in": "r²SCAN", "starting_structure": "a calculated one from the Alexandria database"}, "ground_state": {"method": "r²SCAN", "program": "our DFT code", "energy_above_hull_meV_per_atom": 114, "magnetic_order": "none"}, "notes_on_the_results": {"notes": ["Within 1.5 eV of the Fermi level the density of states, per eV and atom and averaged over about 0.1 eV, is highest (0.70) at −0.35 eV. Within 1.5 eV of the Fermi level it is lowest (0.37) at −1.10 eV."]}, "run_times": {"this_property": ["Our DFT code, r²SCAN single point with density of states (4 atoms, 13×13×13 k-mesh, 25×25×25 k-mesh for the density of states): 26 s on 16 vCPUs (Intel Xeon)."]}}